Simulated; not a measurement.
{"formula": "CaSc2HfO6", "space_group": "R3", "property": "spin–orbit splittings at the band edges", "method": {"name": "r²SCAN with spin–orbit coupling", "program": "dft", "known_error": "In our tests on 11 semiconductors with no atom heavier than tellurium, r²SCAN's split-off energies were typically 5% under the measured ones (in Carrier and Wei, arXiv:cond-mat/0403409), while its gaps are usually too narrow, and its spin splittings have had only one test against measurement (Sakano et al., arXiv:1205.3005)."}, "notes": ["The bands, and so the gap, were made self-consistent with spin–orbit coupling, with no atom moved.", "Coordinates of k are in the reciprocal axes of the conventional cell.", "The remaining notes are on the crystal's structure and ground state.", "The gap in r²SCAN is typically 20 to 30% too narrow, by our tests."], "structure": {"cell": {"a": 5.46, "c": 14.464}, "sites": [["Ca", "3a", 0, 0, 0], ["Sc", "3a", 0, 0, 0.2195], ["Sc", "3a", 0, 0, 0.7226], ["Hf", "3a", 0, 0, 0.5134], ["O", "9b", 0.02, 0.3501, 0.7888], ["O", "9b", 0.0764, 0.712, 0.2829]], "relaxed_in": "r²SCAN", "starting_structure": "a calculated one from the Alexandria database"}, "values": {"r²SCAN_gap_without_the_coupling_eV": 5.07, "r²SCAN_gap_with_the_coupling_eV": 5.04, "valence_top_at": "near k = (0.47, −0.01, 0.48)", "conduction_bottom_at": "near k = (0.59, −0.22, 0.02)", "valence_spin_splitting_meV": 3, "valence_spin_splitting_coefficient_α_eV_Å": 0.06, "conduction_spin_splitting_meV": 39}, "ground_state": {"method": "r²SCAN", "program": "dft", "energy_above_hull_meV_per_atom": 49, "magnetic_order": "none"}, "notes_on_the_results": {"notes": ["Without the coupling, neither edge is a threefold level that lies clear of the other bands, so no split-off energy is given.", "Spins at the valence edge: the band's two branches lie 3.3 meV apart. The edge lies 0.043 Å⁻¹ from the zone-boundary point k = (0.5, 0, 0.5), where time reversal makes them meet, and under 1 meV higher than the band there. Near that point they part by 2αk, with a linear coefficient α of 0.06 eV Å along [3 −2 1], under 0.05 roughly along [1 1 0], and next to nothing at right angles to both. The spins point towards the point or away from it, in a radial pattern. Their component along any one axis makes up at most 81% of their squared length, with each direction of k weighted by its splitting squared. The points that are equivalent to it, or nearly, have other axes, and over them all the share is 34%. Rashba's pattern makes up 4% of the spins' squared length, with the same weights.", "Spins at the conduction edge: the band's two branches lie 39 meV apart. The edge is a valley away from the k-points at which time reversal makes them meet, so it has no linear coefficient. Of such points the band comes nearest to the edge at the zone-boundary point k = (0.5, 0, 0.5), 85 meV higher, near which its branches part by 2αk, with α of 0.25 eV Å along [3 −1 −1], 0.07 roughly along [1 2 0], and next to nothing at right angles to both."]}, "run_times": {"this_property": ["r²SCAN+SOC single point with band energies (10 atoms, 98 k-points, with a search for the band edges over many further k-points): 19 s on 16 vCPUs (AMD EPYC)."]}}